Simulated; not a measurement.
{"formula": "LuYO2(O2)", "space_group": "Cm", "property": "lattice thermal conductivity", "of": {"temperature_K": 300}, "method": {"name": "the phonons' Boltzmann equation with three-phonon, four-phonon and isotope scattering, and wave-like tunnelling between branches, on forces from r²SCAN", "program": "The DFT code, phono3py 4.13 and FourPhonon 1.3, with our own scripts for the force constants", "known_error": "In our test of r²SCAN near 300 K on 44 crystals that are bonded in three dimensions, it lay typically 13% above single crystals' measured values and 50% above polycrystals', and one in ten was off by a factor of 2."}, "notes": ["Lu and Y are ordered here on sites with like surroundings, over which a real sample may mix them at random. The conductivity is the ordered model's. Scattering by disorder is left out, so the disordered alloy's may be several times lower, above all where it mixes unlike masses.", "The conductivity is a mean over directions, for the perfect lattice as it is at 0 K, whether or not that survives to this temperature.", "The force constants were fitted to the forces in 244 randomly displaced supercells, with Born charges found by perturbation theory with r²SCAN.", "The strongest bonds set the cubic forces' share, which says little of a loosely held atom.", "The carriers' medians are weighted by the heat that each mode carries, and that of the free path needn't be the product of the other two. These medians follow whichever modes still carry the heat, so more scattering can raise them.", "Branches are counted from the lowest at each wavevector.", "The phonons' mesh has 1,890 wavevectors, and a listed mode's share of the heat is that of all its equivalent wavevectors together. The modes nearest Γ also stand for the longer waves that the mesh misses, so their shares, and those of the lowest frequencies, depend on the mesh.", "Tunnelling between branches is in the conductivity, and is left out of the shares of the heat and of the medians.", "The grains' walls are taken to scatter every phonon. The values by axis within one grain have the bulk crystal's tunnelling.", "Wavevectors q are in the reciprocal axes of the conventional cell.", "The remaining notes are on the crystal's structure and ground state.", "The gap in r²SCAN is typically 20 to 30% too narrow, by our tests."], "values": {"conductivity_W_per_m_K": 16, "conductivity_by_axis_W_per_m_K": {"a": 18, "b": 17, "c": 12}, "isotopically_pure_conductivity_W_per_m_K": 16, "conductivity_in_100_nm_grains_W_per_m_K": 9.2, "conductivity_by_axis_within_one_100_nm_grain_W_per_m_K": {"a": 11, "b": 10, "c": 6.5}, "frequency_below_which_heat_is_carried_in_100_nm_grains_cm-1": {"50%": 101, "90%": 229}, "percent_of_heat_by_the_lowest_three_branches_in_100_nm_grains": 70, "lattice_thermal_diffusivity_mm2_per_s": 6.0, "isochoric_heat_capacity_MJ_per_m3_K": 2.61, "heat_carriers": {"median_free_path_nm": 56, "median_speed_km_per_s": 3.1, "median_lifetime_ps": 17, "percent_of_heat_capacity_that_carries_half_the_heat": 1.5}, "frequency_below_which_heat_is_carried_cm-1": {"50%": 75, "90%": 184}, "percent_of_heat_by_frequency_cm-1": {"0 to 25": 8, "25 to 50": 21, "50 to 75": 21, "75 to 100": 17, "100 to 125": 11, "125 to 150": 6, "150 to 175": 5, "175 to 200": 3, "200 to 225": 2, "225 to 250": 1, "over 250": 5}, "percent_of_heat_by_branch": {"1": 25, "2": 29, "3": 27, "4": 6, "5": 6, "6": 3, "7 to 18": 5}, "modes_that_carry_the_most_heat": [{"branch": 3, "at": "q = (0, 1/15, 0)", "equivalent_wavevectors": 2, "frequency_cm-1": 35, "speed_km_per_s": 5.5, "lifetime_ps": 120, "percent_of_heat": 2.3}, {"branch": 3, "at": "q = (0, 0, 1/9)", "equivalent_wavevectors": 2, "frequency_cm-1": 34, "speed_km_per_s": 5.6, "lifetime_ps": 110, "percent_of_heat": 2.2}, {"branch": 2, "at": "q = (0, 1/15, 0)", "equivalent_wavevectors": 2, "frequency_cm-1": 22, "speed_km_per_s": 3.5, "lifetime_ps": 260, "percent_of_heat": 2.1}, {"branch": 3, "at": "q = (0, 1/15, 1/9)", "equivalent_wavevectors": 4, "frequency_cm-1": 51, "speed_km_per_s": 5.8, "lifetime_ps": 54, "percent_of_heat": 2.0}, {"branch": 3, "at": "q = (1/7, 1/15, 0)", "equivalent_wavevectors": 4, "frequency_cm-1": 56, "speed_km_per_s": 5.7, "lifetime_ps": 39, "percent_of_heat": 1.6}, {"branch": 2, "at": "q = (0, 0, 1/9)", "equivalent_wavevectors": 2, "frequency_cm-1": 22, "speed_km_per_s": 4.3, "lifetime_ps": 130, "percent_of_heat": 1.5}, {"branch": 3, "at": "q = (1/7, 0, 0)", "equivalent_wavevectors": 2, "frequency_cm-1": 41, "speed_km_per_s": 6.2, "lifetime_ps": 49, "percent_of_heat": 1.5}, {"branch": 2, "at": "q = (1/7, 0, 0)", "equivalent_wavevectors": 2, "frequency_cm-1": 25, "speed_km_per_s": 4.1, "lifetime_ps": 100, "percent_of_heat": 1.4}], "heat_capacity_weighted_anharmonic_linewidth_percent_of_frequency": 1.2, "cubic_forces_at_classical_thermal_displacements_percent_of_harmonic": 17, "four_phonon_percent_of_heat_carrying_phonons_scattering": 3, "tunnelling_percent_of_conductivity": 1}, "structure": {"cell": {"a": 6.77, "b": 3.65, "c": 6.103, "beta": 96.04}, "sites": [["Lu", "2a", 0, 0, 0], ["Y", "2a", 0.3635, 0, 0.457], ["O", "2a", 0.0346, 0, 0.3693], ["O", "2a", 0.327, 0, 0.0773], ["O", "2a", 0.5872, 0, 0.7842], ["O", "2a", 0.7745, 0, 0.6817]], "relaxed_in": "r²SCAN", "starting_structure": "a calculated one from the Alexandria database"}, "ground_state": {"method": "r²SCAN", "program": "dft", "energy_above_hull_meV_per_atom": 17, "magnetic_order": "none"}, "notes_on_the_results": {"notes": ["The conductivity would be 3% higher without four-phonon scattering, and 1% lower in the relaxation-time approximation.", "Our own correction for the longest sound waves, which phono3py's mesh samples poorly, gives 11% of the conductivity.", "By the fitted force constants, the lowest optical mode at Γ is 122 cm⁻¹, moving the atoms mostly along b, with 53% of its kinetic energy on Y and 38% on Lu; and the lowest mode of the waves that double the cell, at q = (0, 0, 1/2), is 70 cm⁻¹, moving the atoms mostly along b, with 81% of its kinetic energy on Lu.", "A separate calculation of its harmonic spectrum, by frozen waves, found no imaginary mode at its own wavevectors."]}, "run_times": {"this_property": ["Drawing of randomly displaced supercells: 1 s on 4 vCPUs (Intel Xeon).", "r²SCAN single point, 248 runs: from 5 s (18 atoms, 2×2×2 k-mesh) to 22 s (30 atoms, 16 k-points) on 4 vCPUs (AMD EPYC), summing to 44 min.", "r²SCAN DFPT permittivity and Born charges with their ground state (6 atoms, 128 k-points, further k-points of its own for the field's response): 6 s on 16 vCPUs (AMD EPYC).", "phono3py and FourPhonon, phonon Boltzmann transport with three-phonon scattering and randomly sampled four-phonon processes, after a fit of force constants to given forces (6 atoms, 1,890 three-phonon q-points): 6.0 min on 16 vCPUs (Intel Xeon).", "Together these used 4.6 vCPU-hours."]}}